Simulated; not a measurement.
{"formula": "DyOsB2", "space_group": "Pnma", "property": "relaxed structure and formation energy", "method": {"name": "r²SCAN", "program": "our DFT code", "known_error": "On compounds of trivalent lanthanides with 4f in the core in our tests, it missed measured volumes by 1.5% and five formation enthalpies by 0.1 eV per atom on average. Its competing phases and elements may have used one too. Put on one zero, their energies agreed within 0.13 meV per atom in nine of ten, but about one magnetic run in fifty ended in another state."}, "notes": ["A learned potential took the relaxation's first steps, and DFT finished it. No distortion of lower symmetry was looked for, except any that an order of spins or orbitals brings, so the crystal may be unstable against one.", "The values with spin–orbit coupling rest on a further run, with no atom moved. All the others leave it out. The coupling's change in the states at the Fermi level is from a coarse mesh of k-points, which in our tests left it up to 0.06 per eV per atom off.", "The hull is built from a list of measured and predicted phases of these elements, in the same method. Most of those were relaxed by a learned potential and then loosely by DFT, which in a few left the potential's cell as it was.", "The states at the Fermi level are averaged over about 0.1 eV.", "The formation energy is relative to hcp Dy (taken without spin, though weak 5d moments would lower it by about 20 meV per atom), hcp Os and α-rhombohedral B.", "Our list of phases has no other structure of this formula, so none was compared.", "Dy is calculated as trivalent, with its 4f electrons held in the core, so their moment and levels are left out. Its PAW file is pslibrary's, regenerated with an added f projector that was set by agreement with VASP.", "Holding 4f in the core leaves false steps in formation energy from one lanthanide to the next. The energy above the hull mostly cancels these steps. A frozen 4f shell overstates the lanthanides' contraction. In our r²SCAN tests against measured cells, insulators' volumes were typically 2% too large with Pr or Nd and 1 to 2% too small with Dy to Tm, against 0.5% too large with Y, La or Lu.", "Its values with spin–orbit coupling are our DFT code's without it, plus the changes that VASP finds in r²SCAN, since our DFT code can't add it with our PAW files that hold 4f electrons in the core."], "values": {"formation_energy_eV_per_atom": -0.65, "energy_above_hull_meV_per_atom": 0, "band_gap_eV": 0.0, "states_at_fermi_level_per_eV_per_atom": 0.37, "unenhanced_sommerfeld_coefficient_mJ_per_K2_per_mol_of_atoms": 0.86, "density_g_per_cm3": 12.56, "volume_Å3_per_atom": 12.38, "magnetic_order_without_4f_moments": "none", "formation_energy_with_spin_orbit_eV_per_atom": -0.648, "band_gap_with_spin_orbit_eV": 0.0, "states_at_fermi_level_with_spin_orbit_per_eV_per_atom": 0.31, "dimensions_of_bonding": 3, "is_polar": false, "nearest_neighbours_Å": {"B–B": 1.78, "Os–B": 2.23, "Dy–B": 2.61}, "neighbours": {"Dy": "8 B at 2.61 to 2.92 Å, 7 Os at 2.94 to 3.43 Å and 4 Dy (2 at 3.13 and 2 at 3.38 Å)", "Os": "6 B (2 at 2.23 and 4 at 2.27 Å), 7 Dy at 2.94 to 3.43 Å and 2 Os at 3.07 Å", "B": "2 B at 1.78 and 1.90 Å (117° apart), 3 Os (1 at 2.23 and 2 at 2.27 Å) and 4 Dy at 2.61 to 2.92 Å"}, "lowest_mixture_of_other_formulas": [{"formula": "Dy2OsB6", "space_group": "Pbam", "share_of_atoms": 0.75, "formation_energy_eV_per_atom": -0.737, "structure_is_from": "the Materials Project"}, {"formula": "DyOs2", "space_group": "P6_3/mmc", "share_of_atoms": 0.25, "formation_energy_eV_per_atom": -0.366, "structure_is_from": "the Materials Project"}], "energy_above_that_mixture_meV_per_atom": -6}, "structure": {"cell": {"a": 5.871, "b": 5.299, "c": 6.364}, "sites": [["Dy", "4c", 0.0092, 0.25, 0.1647], ["Os", "4c", 0.1771, 0.25, 0.6806], ["B", "8d", 0.137, 0.5822, 0.4598]], "relaxed_in": "r²SCAN", "before_relaxation": {"source": "a calculated one from the Materials Project", "space_group": "Pnma", "cell": {"a": 5.909, "b": 5.31, "c": 6.381}, "sites": [["Dy", "4c", 0.0103, 0.25, 0.1641], ["Os", "4c", 0.177, 0.25, 0.6819], ["B", "8d", 0.1364, 0.5817, 0.4603]]}}, "notes_on_the_results": {"notes": ["The relaxed crystal is itself among the listed phases, one from the Materials Project, and the Materials Project or the COD lists a sample in its space group.", "No lower state came from starting with parallel or opposed spins."]}, "run_times": {"relaxation_and_ground_state": ["The learned potential PET-OMat, first guess at the structure, which DFT may not use (16 atoms): 12 s on 4 vCPUs (Intel Xeon).", "Our DFT code, r²SCAN single point, 3 runs (16 atoms): from 11 s (160 k-points, light settings) to 15 s (48 k-points, spin-polarised) on 4 vCPUs (AMD EPYC), summing to 40 s.", "Our DFT code, r²SCAN single point, 9 runs: from 7 s (16 atoms, 160 k-points, spin-polarised, light settings) to 19 s (32 atoms, 90 k-points, spin-polarised, light settings) on 16 vCPUs (AMD EPYC), summing to 1.8 min.", "Our DFT code, r²SCAN relaxation (16 atoms, 200 k-points, 7 steps): 12 s on 16 vCPUs (AMD EPYC).", "Our DFT code, r²SCAN single point with band energies (16 atoms, 240 k-points, bands at 210 k-points): 19 s on 16 vCPUs (AMD EPYC)."]}}